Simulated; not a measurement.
{"formula": "Mg2FeCoGe2", "space_group": "Ibam", "property": "magnetocrystalline anisotropy and orbital moments", "method": {"name": "r²SCAN with spin–orbit coupling, in the projected form, by second variation, summed by tetrahedra", "program": "dft", "known_error": "On 20 ferromagnetic metals in our tests, given their measured structures and orders, it had the measured easy direction for 16 and the anisotropy constant within a factor of two for 10, but another order can reverse its sign. r²SCAN has no unique form for spins that can tilt. On 60 random magnets with small cells, in the DFT code but with smearing, older PAW data and coarser k-meshes, the spin–orbit part in its multicollinear form, which we trust less, differed from the projected form's by a median of 21%, and had the other sign for 6. In the projected form, second variation came within 10% of self-consistent runs for 56 of the 58 of those that had both."}, "notes": ["The anisotropy is for 0 K, and includes the dipolar energy. We haven't tested the orbital moments against measurements.", "The remaining notes are on the crystal's structure and ground state.", "r²SCAN puts the magnetic metals Cr, Fe and Co too low in energy beside many of their compounds, so one that has been made can seem unstable, most of all where that element is among its competing phases.", "r²SCAN can give a metal moments that are too large, or that the real one lacks, and can choose the wrong order."], "structure": {"cell": {"a": 5.611, "b": 12.496, "c": 5.466}, "sites": [["Mg", "8j", 0.247, 0.3376, 0], ["Fe", "4a", 0, 0, 0.25], ["Co", "4b", 0.5, 0, 0.25], ["Ge", "8j", 0.2524, 0.1167, 0]], "relaxed_in": "r²SCAN", "starting_structure": "a calculated one from the Alexandria database"}, "values": {"anisotropy_constant_MJ_per_m3": 0.65, "anisotropy_energy_meV_per_magnetic_atom": 0.2, "easy_axis": "c", "hard_axis": "b", "direction_is_clear_of_the_k_point_error": true, "spin_magnetisation_T": 0.12, "orbital_moments_μB": {"spins along c": {"Fe": 0.058, "Co": 0.087}, "spins along a": {"Fe": 0.064, "Co": 0.071}}}, "ground_state": {"method": "r²SCAN", "program": "dft", "energy_above_hull_meV_per_atom": 80, "magnetic_order": "ferrimagnetic"}, "notes_on_the_results": {"notes": ["In the calculated order, spins are parallel out to 2.73 Å, and opposed in all of the Co–Fe pairs at 2.81 Å and in all at 3.92 Å. The real crystal's pattern can be another.", "Spin–orbit coupling is added to the collinear state by second variation. In r²SCAN the spin moments within atomic spheres are Fe 2.51, Co −1.51 μB. The magnetic atoms are taken to be those of Fe and Co.", "The easiest direction is c. Spins along a cost 0.195 meV per magnetic atom more, and along b, the hardest, 0.213. The barrier between the first two is K = 0.65 MJ/m³, to within about 0.01 from the k-points and how they are summed.", "In meV per magnetic atom, the energy along a less that along c is made of +0.145 from spin–orbit coupling in second variation with smearing, +0.001 from removing the smearing and +0.050 from the dipolar fields between the atoms (without a sample's shape). Half the change in each element's spin–orbit energy is Mg +0.001, Fe −0.073, Co +0.188, Ge +0.028. That splits what two elements cause together equally between them, and would add up to the first part if second order were exact.", "Orbital moments are means over a site's atoms, projected on orthogonalised (Löwdin) atomic orbitals, in second variation, and positive where parallel to the atom's spin.", "The anisotropy field 2|K|/M would be 13.7 T and the hardness 7.58, but no field, magnetic hardness or energy product is given as a value where μ₀M is under 0.2 T.", "The dipolar part is summed over the spin density of the run without spin–orbit coupling. It leaves out each atom's field on itself, taking an atom to be all the points that lie nearest to it. With touching spheres as the atoms, it would be +0.047 meV per magnetic atom, in place of +0.050.", "In its projected form, r²SCAN sees the spin density only along the direction that is being tested, so a tilt of the spins away from that direction has no exchange field.", "The finest k-mesh has 1,944 points. The directions' energies are summed on it by tetrahedra, which have no smearing but converge more slowly with the k-mesh. The density, the spin and orbital moments and the elements' shares have a Gaussian smearing of 0.1 eV. The PAW data and the cutoff, of 561 eV, are the defaults of the DFT code."]}, "run_times": {"this_property": ["r²SCAN single point (12 atoms, 243 k-points, spin-polarised): 64 s on 4 vCPUs (Intel Xeon).", "NumPy and SciPy, dipolar sum over the spin density: 10 s on 4 vCPUs (Intel Xeon).", "r²SCAN single point with force-theorem magnetic anisotropy, continued from the converged state (12 atoms, 243 k-points, 1,944-point k-mesh for the non-self-consistent bands, spin-polarised): 7.9 min on 4 vCPUs (Intel Xeon).", "Together these used 37 vCPU-minutes."]}}